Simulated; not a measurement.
{"formula": "CaTiTeO6", "space_group": "P-31c", "property": "Bader charges", "method": {"name": "r²SCAN, with Bader's analysis of the density", "program": "our DFT code", "known_error": "In our tests on over 100 crystals, our DFT code's and VASP's mean charges of an element differed by 0.01 e in the median, and by about 0.3 e at most, in perchlorates, where our DFT code's match a calculation with all the electrons."}, "notes": ["A Bader charge is not an oxidation state: in a salt it's usually smaller, and in an alloy it also counts how the atoms share the space.", "Our own script averages the atoms' charges, and gives any maximum of the density on a bond between two like atoms of a non-metal or metalloid to those atoms.", "The values leave out spin–orbit coupling.", "The remaining notes are on the crystal's structure and ground state.", "In a wide-gap oxide of Ti, V, Nb, Ta, Mo or W, the gap in r²SCAN is typically 0 to 15% below the measured edge of absorption, by our tests."], "structure": {"cell": {"a": 5.161, "c": 10.01}, "sites": [["Ca", "2b", 0, 0, 0], ["Ti", "2c", "1/3", "2/3", 0.25], ["Te", "2d", "2/3", "1/3", 0.25], ["O", "12i", 0.0062, 0.3759, 0.6434]], "relaxed_in": "r²SCAN", "starting_structure": "a calculated one from the Alexandria database"}, "values": {"mean_charges_e": {"Ca": 1.69, "Ti": 2.36, "Te": 3.45, "O": -1.25}, "mean_basin_volumes_Å3": {"Ca": 12.4, "Ti": 6.8, "Te": 8.4, "O": 14.6}}, "ground_state": {"method": "r²SCAN", "program": "our DFT code", "energy_above_hull_meV_per_atom": 0, "magnetic_order": "none"}, "run_times": {"this_property": ["Our DFT code, r²SCAN single point with Bader charges (18 atoms, 196 k-points): 19 s on 4 vCPUs (AMD EPYC)."]}}